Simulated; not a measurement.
{"formula": "In7GaP8", "space_group": "F-43m", "property": "shifts of the vibrations at Γ with pressure", "method": {"name": "harmonic modes at Γ, from force constants by displacements in r²SCAN+rVV10, in cells with 2% less and more volume, with the shape and atoms relaxed", "program": "The DFT code, with our own scripts for the modes and their slopes", "known_error": "In our tests on 14 insulators without moments, half of 62 measured slopes, all under 10 cm⁻¹ per GPa, were met within 0.4, and nine in ten within 1.1."}, "notes": ["A Grüneisen parameter is −d ln ν/d ln V, and a slope is that times the frequency over the bulk modulus, both at zero pressure and 0 K.", "In our tests, two codes' Grüneisen parameters differed by up to 0.15 for lines above 170 cm⁻¹, and mostly by up to 0.4 for those from 90 to 150, and none under 90 was compared. For a line near 90 cm⁻¹ that pressure softens fast, they were −5.9 and −4.4.", "Polar modes are taken at their transverse frequencies."], "caution": "The crystal's structure or ground state is in some doubt; see the notes after the results.", "values": {"highest_mode_slope_cm-1_per_GPa": 5.9, "highest_mode_gruneisen_parameter": 1.24, "least_gruneisen_parameter_of_modes_from_50_cm-1": -1.9, "modes": [{"frequency_cm-1": 54, "symmetry": "T1", "allowed_in": "neither Raman nor infrared", "gruneisen_parameter": -1.6, "slope_cm-1_per_GPa": -1.2, "kinetic_energy_and_motion": "In 83%, P 17%"}, {"frequency_cm-1": 54, "symmetry": "E", "allowed_in": "Raman", "gruneisen_parameter": -1.6, "slope_cm-1_per_GPa": -1.2, "kinetic_energy_and_motion": "In 83%, P 17%"}, {"frequency_cm-1": 55, "symmetry": "T2", "allowed_in": "Raman and infrared", "gruneisen_parameter": -1.9, "slope_cm-1_per_GPa": -1.5, "kinetic_energy_and_motion": "In 76%, P 18%"}, {"frequency_cm-1": 68, "symmetry": "T1", "allowed_in": "neither Raman nor infrared", "gruneisen_parameter": -1.5, "slope_cm-1_per_GPa": -1.4, "kinetic_energy_and_motion": "In 86%"}, {"frequency_cm-1": 77, "symmetry": "T2", "allowed_in": "Raman and infrared", "gruneisen_parameter": -1.1, "slope_cm-1_per_GPa": -1.2, "kinetic_energy_and_motion": "In 56%, Ga 29%, P 16%"}, {"frequency_cm-1": 166, "symmetry": "A1", "allowed_in": "Raman", "gruneisen_parameter": 0.8, "slope_cm-1_per_GPa": 1.8, "kinetic_energy_and_motion": "In 98%"}, {"frequency_cm-1": 175, "symmetry": "T2", "allowed_in": "Raman and infrared", "gruneisen_parameter": 0.85, "slope_cm-1_per_GPa": 2.0, "kinetic_energy_and_motion": "In 89%"}, {"frequency_cm-1": 191, "symmetry": "T2", "allowed_in": "Raman and infrared", "gruneisen_parameter": 1.04, "slope_cm-1_per_GPa": 2.7, "kinetic_energy_and_motion": "In 66%, Ga 32%"}, {"frequency_cm-1": 305, "symmetry": "T2", "allowed_in": "Raman and infrared", "gruneisen_parameter": 1.34, "slope_cm-1_per_GPa": 5.7, "kinetic_energy_and_motion": "P 77%, In 15%; stretches In–P"}, {"frequency_cm-1": 309, "symmetry": "T1", "allowed_in": "neither Raman nor infrared", "gruneisen_parameter": 1.4, "slope_cm-1_per_GPa": 6.0, "kinetic_energy_and_motion": "P 84%, In 16%; stretches In–P"}, {"frequency_cm-1": 309, "symmetry": "E", "allowed_in": "Raman", "gruneisen_parameter": 1.32, "slope_cm-1_per_GPa": 5.7, "kinetic_energy_and_motion": "P 85%, In 15%; stretches In–P"}, {"frequency_cm-1": 310, "symmetry": "T2", "allowed_in": "Raman and infrared", "gruneisen_parameter": 1.64, "slope_cm-1_per_GPa": 7.0, "kinetic_energy_and_motion": "P 82%; stretches Ga–P and In–P"}, {"frequency_cm-1": 323, "symmetry": "T2", "allowed_in": "Raman and infrared", "gruneisen_parameter": 1.37, "slope_cm-1_per_GPa": 6.1, "kinetic_energy_and_motion": "P 86%; stretches In–P"}, {"frequency_cm-1": 323, "symmetry": "A1", "allowed_in": "Raman", "gruneisen_parameter": 1.45, "slope_cm-1_per_GPa": 6.5, "kinetic_energy_and_motion": "P 100%; stretches Ga–P"}, {"frequency_cm-1": 328, "symmetry": "T1", "allowed_in": "neither Raman nor infrared", "gruneisen_parameter": 1.38, "slope_cm-1_per_GPa": 6.2, "kinetic_energy_and_motion": "P 85%; stretches In–P"}, {"frequency_cm-1": 335, "symmetry": "E", "allowed_in": "Raman", "gruneisen_parameter": 1.22, "slope_cm-1_per_GPa": 5.6, "kinetic_energy_and_motion": "P 98%; stretches In–P"}, {"frequency_cm-1": 342, "symmetry": "T2", "allowed_in": "Raman and infrared", "gruneisen_parameter": 1.29, "slope_cm-1_per_GPa": 6.1, "kinetic_energy_and_motion": "P 96%; stretches In–P"}, {"frequency_cm-1": 343, "symmetry": "A1", "allowed_in": "Raman", "gruneisen_parameter": 1.24, "slope_cm-1_per_GPa": 5.9, "kinetic_energy_and_motion": "P 99%; stretches In–P"}], "bulk_modulus_GPa": 72}, "structure": {"cell": {"a": 11.661}, "sites": [["In", "4a", 0, 0, 0], ["In", "24g", 0.0004, 0.25, 0.25], ["Ga", "4b", 0.5, 0.5, 0.5], ["P", "16e", 0.3804, 0.3804, 0.3804], ["P", "16e", 0.875, 0.875, 0.875]], "relaxed_in": "r²SCAN+rVV10", "starting_structure": "an ordered model of a disordered alloy, made by putting other elements into a structure from the Materials Project or the Crystallography Open Database and relaxing it with the learned potential PET-OMat"}, "ground_state": {"method": "r²SCAN+rVV10", "program": "dft", "energy_above_hull_meV_per_atom": 14, "magnetic_order": "none"}, "notes_on_the_results": {"notes": ["A separate calculation of its harmonic spectrum, by frozen waves, found no imaginary mode at its own wavevectors.", "The remaining notes are on the crystal's structure and ground state.", "At its size, the gap in r²SCAN+rVV10 is typically 20 to 40% too narrow, by our tests, and can be under half the real one."]}, "run_times": {"this_property": ["r²SCAN+rVV10 relaxation in a fixed cell, 3 runs (16 atoms, 5×5×5 k-mesh): from 10 s (3 steps) to 11 s (2 steps) on 16 vCPUs (AMD EPYC), summing to 31 s.", "r²SCAN+rVV10 finite-difference Γ-point phonons with their ground state, 4 runs (16 atoms): from 64 s (4×4×4 k-mesh) to 3.0 min (6×6×6 k-mesh) on 16 vCPUs (AMD EPYC), summing to 9.2 min.", "Together these used 2.6 vCPU-hours."]}}